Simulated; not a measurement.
{"formula": "Li8N2Te", "space_group": "I4_1md", "property": "band gap", "method": {"name": "HSE06, without phonons or spin–orbit coupling, but for the values that name the coupling", "program": "dft", "known_error": "In our tests on 150 semiconductors to which it gave 1 to 4 eV, HSE06 missed the measured gap by 0.3 eV on average, and was up to about 1 eV too narrow in ionic ones."}, "notes": ["The change that spin–orbit coupling makes to the gap is from HSE06 made self-consistent with it.", "In our tests on 16 gaps under 4 eV, HSE06 with the coupling was 0.2 eV narrower than measured on average, and it can be 1 eV narrower in an ionic crystal.", "Coordinates of k are in the reciprocal axes of the conventional cell."], "structure": {"cell": {"a": 7.167, "c": 10.191}, "sites": [["Li", "4a", 0, 0, 0], ["Li", "4a", 0, 0, 0.4178], ["Li", "8b", 0, 0.1542, 0.1845], ["Li", "16c", 0.1861, 0.2456, 0.5476], ["N", "8b", 0, 0.269, 0.3759], ["Te", "4a", 0, 0, 0.7296]], "relaxed_in": "r²SCAN", "starting_structure": "a calculated one from the Materials Project"}, "values": {"band_gap_eV": 3.39, "gap_type": "indirect", "valence_top_at": "Γ", "conduction_bottom_at": "zone-boundary point k = (0.5, 0, 0.5)", "least_direct_gap_eV": 3.49, "least_direct_gap_at": "Γ", "band_gap_with_spin_orbit_eV": 3.32, "least_direct_gap_with_spin_orbit_eV": 3.42}, "ground_state": {"method": "r²SCAN", "program": "dft", "energy_above_hull_meV_per_atom": 0, "band_gap_eV": 2.97, "band_gap_with_spin_orbit_eV": 2.93, "magnetic_order": "none"}, "run_times": {"this_property": ["HSE06 single point with band energies, 2 runs (22 atoms): 14 s (16 k-points, bands at 1 k-point) and 38 s (75 k-points, bands at 7 k-points) on 16 vCPUs (AMD EPYC).", "HSE06+SOC single point with band energies (22 atoms, 16 k-points, bands at 1 k-point): 87 s on 16 vCPUs (AMD EPYC).", "Together these used 37 vCPU-minutes."]}}